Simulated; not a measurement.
{"formula": "Mg3Ni", "space_group": "P4_2/mnm", "property": "Bader charges", "method": {"name": "r²SCAN, with Bader's analysis of the density", "program": "our DFT code", "known_error": "In our tests on over 100 crystals, our DFT code's and VASP's mean charges of an element differed by 0.01 e in the median, and by about 0.3 e at most, in perchlorates, where our DFT code's match a calculation with all the electrons."}, "notes": ["Sites are numbered by element in the order of the structure's list, and are given only where an element's atoms differ by 0.05 e or more.", "A Bader charge is not an oxidation state: in a salt it's usually smaller, and in an alloy it also counts how the atoms share the space.", "Our own script averages the atoms' charges, and gives any maximum of the density on a bond between two like atoms of a non-metal or metalloid to those atoms.", "Electrons between the atoms, as in an electride, count as an atom's unless the density has a maximum there."], "values": {"mean_charges_e": {"Mg": 1.31, "Ni": -3.93}, "charges_of_unlike_sites_e": {"Mg1": 1.21, "Mg2": 1.36}, "mean_basin_volumes_Å3": {"Mg": 9.7, "Ni": 49.2}}, "structure": {"cell": {"a": 6.688, "c": 6.995}, "sites": [["Mg", "4c", 0, 0.5, 0], ["Mg", "8j", 0.1658, 0.1658, 0.2473], ["Ni", "4f", 0.3738, 0.3738, 0]], "relaxed_in": "r²SCAN", "starting_structure": "a calculated one from the Alexandria database"}, "ground_state": {"method": "r²SCAN", "program": "our DFT code", "energy_above_hull_meV_per_atom": 36, "magnetic_order": "none"}, "run_times": {"this_property": ["Our DFT code, r²SCAN single point with Bader charges (16 atoms, 288 k-points): 50 s on 4 vCPUs (AMD EPYC)."]}}